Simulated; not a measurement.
{"formula": "Ti12In3Sb", "space_group": "Pmmm", "property": "Bader charges", "method": {"name": "r²SCAN, with Bader's analysis of the density", "program": "our DFT code", "known_error": "In our tests on over 100 crystals, our DFT code's and VASP's mean charges of an element differed by 0.01 e in the median, and by about 0.3 e at most, in perchlorates, where our DFT code's match a calculation with all the electrons."}, "notes": ["A Bader charge is not an oxidation state: in a salt it's usually smaller, and in an alloy it also counts how the atoms share the space.", "Our own script averages the atoms' charges, and gives any maximum of the density on a bond between two like atoms of a non-metal or metalloid to those atoms.", "Electrons between the atoms, as in an electride, count as an atom's unless the density has a maximum there.", "The values leave out spin–orbit coupling.", "The remaining notes are on the crystal's structure and ground state.", "r²SCAN can give a metal moments that are too large, or that the real one lacks, and can choose the wrong order."], "caution": "The crystal's structure or ground state is in some doubt; see the notes after the results.", "structure": {"cell": {"a": 5.246, "b": 5.244, "c": 10.494}, "sites": [["Ti", "2m", 0, 0.2521, 0], ["Ti", "2n", 0, 0.2513, 0.5], ["Ti", "2s", 0.5, 0, 0.1237], ["Ti", "2s", 0.5, 0, 0.3713], ["Ti", "4x", 0.2481, 0.5, 0.2516], ["In", "1f", 0.5, 0.5, 0], ["In", "2q", 0, 0, 0.2498], ["Sb", "1h", 0.5, 0.5, 0.5]], "relaxed_in": "r²SCAN", "starting_structure": "a calculated one from the Alexandria database"}, "values": {"mean_charges_e": {"Ti": 0.58, "In": -1.71, "Sb": -1.81}, "mean_basin_volumes_Å3": {"Ti": 14.8, "In": 27.3, "Sb": 29.2}}, "ground_state": {"method": "r²SCAN", "program": "our DFT code", "energy_above_hull_meV_per_atom": 13, "magnetic_order": "antiferromagnetic", "kind_of_order_is_decided_in_this_method": false}, "notes_on_the_results": {"notes": ["The remaining notes are on the crystal's structure and ground state.", "The magnetic order is undecided, since the lowest states are too close to rank with confidence.", "In its magnetic order, a distortion shifts atoms by up to 0.02 Å, which is averaged out in the structure that is given."]}, "run_times": {"this_property": ["Our DFT code, r²SCAN single point with Bader charges (32 atoms, 150 k-points, spin-polarised): 6.1 min on 16 vCPUs (Intel Xeon)."]}}